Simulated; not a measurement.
{"formula": "NaLaOsH6", "space_group": "F-43m", "property": "relaxed structure and formation energy", "method": {"name": "r²SCAN", "program": "dft", "known_error": "On compounds other than oxides and halides in our tests, it missed measured formation enthalpies by 0.06 eV per atom and volumes by 1.6% on average. Its competing phases and elements may have used any of our builds. Put on one zero, their energies agreed within 0.13 meV per atom in nine of ten, but about one magnetic run in fifty ended in another state."}, "notes": ["A learned potential took the relaxation's first steps, and DFT finished it. No distortion of lower symmetry was looked for, except any that an order of spins or orbitals brings, so the crystal may be unstable against one.", "The values with spin–orbit coupling rest on a further run, with no atom moved. All the others leave it out.", "The hull is built from a list of measured and predicted phases of these elements, in the same method. Most of those were relaxed by a learned potential and then loosely by DFT, which in a few left the potential's cell as it was.", "In our tests the cohesive energies of 22 transition metals missed by 0.4 eV per atom on average, and a compound carries its elements' errors in proportion.", "The formation energy leaves out zero-point energy, which matters with so much hydrogen.", "The formation energy is relative to bcc Na, double hcp La, hcp Os and H₂ molecules.", "The gap in r²SCAN is typically 20 to 30% too narrow, by our tests.", "With spin–orbit coupling a gap in r²SCAN is usually too narrow, so it needn't be nearer the real one than the gap without."], "values": {"formation_energy_eV_per_atom": -0.594, "energy_above_hull_meV_per_atom": 0, "cohesive_energy_eV_per_atom": 3.61, "band_gap_eV": 2.86, "gap_is_direct": false, "least_direct_gap_eV": 3.07, "density_g_per_cm3": 6.05, "volume_Å3_per_atom": 10.92, "magnetic_order": "none", "formation_energy_with_spin_orbit_eV_per_atom": -0.591, "band_gap_with_spin_orbit_eV": 2.63, "least_direct_gap_with_spin_orbit_eV": 2.89, "dimensions_of_bonding": 3, "is_polar": false, "nearest_neighbours_Å": {"Os–H": 1.71, "La–H": 2.59, "Na–H": 2.59}, "neighbours": {"Na": "12 H at 2.59 Å [NaH₁₂ cuboctahedron]", "La": "12 H at 2.59 Å and 4 Os at 3.17 Å [LaH₁₂ cuboctahedron]", "Os": "6 H at 1.71 Å, 4 La at 3.17 Å and 4 Na at 3.17 Å [OsH₆ octahedron]", "H": "1 Os at 1.71 Å, 2 Na at 2.59 Å and 2 La at 2.59 Å"}, "shortest_distances_of_other_pairs_Å": {"Na–La": 3.66}, "lowest_mixture_of_other_formulas": [{"formula": "Na3OsH7", "space_group": "P4_2/mnm", "share_of_atoms": 0.407, "formation_energy_eV_per_atom": -0.351, "structure_is_from": "the Materials Project"}, {"formula": "LaOsH5", "space_group": "Cmcm", "share_of_atoms": 0.363, "formation_energy_eV_per_atom": -0.521, "structure_is_by_analogy": true}, {"formula": "La2H5", "space_group": "I4_1/amd", "share_of_atoms": 0.207, "formation_energy_eV_per_atom": -0.716, "structure_is_from": "the Materials Project"}, {"formula": "Os", "share_of_atoms": 0.022}], "energy_above_that_mixture_meV_per_atom": -113}, "structure": {"cell": {"a": 7.326}, "sites": [["Na", "4a", 0, 0, 0], ["La", "4b", 0.5, 0.5, 0.5], ["Os", "4c", 0.25, 0.25, 0.25], ["H", "24g", 0.0159, 0.25, 0.25]], "relaxed_in": "r²SCAN", "before_relaxation": {"source": "a calculated one, made by putting other elements into a structure from the Materials Project or the Crystallography Open Database and relaxing it with the learned potential PET-OMat", "space_group": "F-43m", "cell": {"a": 7.358}, "sites": [["Na", "4a", 0, 0, 0], ["La", "4b", 0.5, 0.5, 0.5], ["Os", "4c", 0.25, 0.25, 0.25], ["H", "24g", 0.0157, 0.25, 0.25]]}}, "notes_on_the_results": {"notes": ["Through its 12 H, Na shares faces with 6 La and 4 Os, and corners with 12 Na. Through its 12 H, La shares faces with 6 Na and 4 Os, and corners with 12 La. Through its 6 H, Os shares faces with 4 Na and 4 La.", "Another structure of this formula, one from our own calculations in space group P3m1, lies 111 meV per atom above the crystal.", "The relaxed crystal is itself among the listed phases, one from our own calculations.", "No moments survive from a start with parallel spins.", "The band gap is indirect, from Γ to X. The least direct gap lies at X."]}, "run_times": {"relaxation_and_ground_state": ["r²SCAN single point, 3 runs (9 atoms): from 3 s (4×4×4 k-mesh) to 6 s (7×7×7 k-mesh) on 4 vCPUs, summing to 15 s.", "r²SCAN relaxation (9 atoms, 5×5×5 k-mesh, 5 steps): 7 s on 4 vCPUs (Intel Xeon Platinum 8488C).", "r²SCAN single point with band energies, 2 runs (9 atoms, 5×5×5 k-mesh): 3 s (bands at 30 k-points) and 4 s (bands at 5 k-points) on 4 vCPUs.", "r²SCAN+SOC single point with band energies, 2 runs (9 atoms, 4×4×4 k-mesh): 4 s (bands at 9 k-points) and 10 s (with a search for the band edges over many further k-points) on 4 vCPUs.", "Together these used 2.9 vCPU-minutes."]}}